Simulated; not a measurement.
{"formula": "NbFeNiAl", "space_group": "F-43m", "property": "magnetic ground state among collinear orders", "method": {"name": "r²SCAN", "program": "dft", "known_error": "On metals of V to Ni other than oxides and halides in our tests, it told rightly whether a magnet has a net moment or is an antiferromagnet in 82 of 96, made strong magnets' net moments 14% too large on average, and gave moments to 13 of 22 that have no magnetic order. Its competing phases and elements may have used any of our builds. Put on one zero, their energies agreed within 0.13 meV per atom in nine of ten, but about one magnetic run in fifty ended in another state."}, "notes": ["The moments are spins alone, and a site's is that within a sphere whose radius is about 0.4 of its atom's shortest bond.", "The polarisation is averaged over about 0.1 eV.", "r²SCAN puts the magnetic metals Cr, Fe and Co too low in energy beside many of their compounds, so one that has been made can seem unstable, most of all where that element is among its competing phases.", "In our tests r²SCAN made most magnetic metals' net moments too large, a few by over half. A weak moment can be several times too large, and even a large one may not be real."], "caution": "Some of these results are doubtful; see the notes after them.", "structure": {"cell": {"a": 5.962}, "sites": [["Nb", "4a", 0, 0, 0], ["Fe", "4c", 0.25, 0.25, 0.25], ["Ni", "4d", 0.75, 0.75, 0.75], ["Al", "4b", 0.5, 0.5, 0.5]], "relaxed_in": "r²SCAN", "starting_structure": "a calculated one from the Open Quantum Materials Database"}, "values": {"magnetic_order": "ferromagnetic", "kind_of_order_is_decided_in_this_method": false, "net_moment_μB_per_formula_unit": 2.0, "magnetisation_T": 0.44, "site_moments_μB": {"Fe": 1.38, "Ni": 0.71}, "spin_polarisation_at_fermi_level_percent": 99, "whole_band_gap_of_the_insulating_spin_eV": 0.56, "list_of_orders": [{"order": "parallel spins", "energy_meV_per_magnetic_atom": 0}, {"order": "spins opposed in 1/4 of the Fe–Ni pairs at 2.98 Å and half of the Fe–Fe pairs at 4.22 Å (1.6 to 2.0 μB on Fe and 0.5 μB on Ni)", "energy_meV_per_magnetic_atom": 2.7}, {"order": "spins opposed in 2/3 of the Fe–Fe pairs at 4.22 Å (1.9 μB on Fe and 0.1 μB on Ni)", "energy_meV_per_magnetic_atom": 12.9}]}, "ground_state": {"method": "r²SCAN", "program": "dft", "energy_above_hull_meV_per_atom": 39}, "notes_on_the_results": {"notes": ["By their coarse meshes of k-points, the list's energies can be several meV off.", "The magnetic order is undecided, since the lowest states are too close to rank with confidence. One of them has a net moment of 1.3 μB per formula unit, and the values are for another.", "This is the lowest state found from 13 collinear starts. The list's distances and energies, per Fe or Ni atom, are from rougher runs with fewer k-points, on the structure relaxed from parallel spins. With the two compared states relaxed and with the full k-points, the best other state lies 1.7 meV per Fe or Ni atom higher. The list leaves out further states, from +50 up.", "It is a half-metal, with its gap in the minority spin."]}}